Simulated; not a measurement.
{"formula": "Cu2GeS3", "space_group": "Cc", "property": "sound speeds, the Debye temperature, and rough estimates of the thermal conductivity", "method": {"name": "Christoffel's equation for sound, starting from the crystal as relaxed in BEEF-vdW", "program": "VASP 6.6.1", "run_in": "BEEF-vdW", "by_quantity": ["Debye temperature, longitudinal speed of sound, transverse speed of sound: BEEF-vdW, from the elastic constants"], "in_general": "The elastic constants, from strained cells in the ground state's own method, give the speeds and the Debye temperature. Cahill's model gives the conductivity of a glass, and Slack's formula a rough one for the crystal, with no scattering calculated and the anharmonicity guessed from Poisson's ratio. In our test on 51 measured crystals, with r²SCAN's elastic constants, Slack's was typically off by a factor of 2.6, either way. The ground state's own program gives the stresses. Our own scripts fit the elastic constants to them, and apply the published formulas."}, "structure": {"cell": {"a": 6.543, "b": 11.423, "c": 6.58, "beta": 108.98}, "sites": [["Cu", "4a", 0, 0.0843, 0], ["Cu", "4a", 0.0095, 0.2512, 0.4996], ["Ge", "4a", 0.023, 0.4128, 0.0181], ["S", "4a", 0.3837, 0.082, 0.1335], ["S", "4a", 0.3859, 0.2464, 0.6268], ["S", "4a", 0.386, 0.4152, 0.1249]], "relaxed_in": "BEEF-vdW", "starting_structure": "a calculated one from the Materials Project"}, "values": {"longitudinal_sound_speed_of_a_polycrystal_in_km/s": 4.99, "shear_sound_speed_of_a_polycrystal_in_km/s": 2.7, "Debye_mean_of_the_sound_speeds_in_km/s": 2.98, "highest_sound_speed_in_any_direction_in_km/s": 5.41, "lowest_sound_speed_in_any_direction_in_km/s": 2.14, "acoustic_impedance_of_a_polycrystal_in_MRayl": 21.1, "Debye_temperature_from_the_elastic_constants_in_K": 331, "least_lattice_thermal_conductivity_at_300_K_by_Cahill's_model_in_W/(m_K)": 0.74, "lattice_thermal_conductivity_at_300_K_by_Slack's_formula_in_W/(m_K)": 3.2}, "notes_on_the_results": {"notes": ["Sound, from the elastic constants by VASP's BEEF-vdW: in a polycrystal 4.99 km/s lengthwise and 2.70 in shear, from a bulk modulus of 64.0 GPa, a shear modulus of 30.9 GPa and a density of 4.23 g/cm³. Its acoustic impedance is 21.1 MRayl.", "The three waves' speeds in km/s are 5.29, 2.90 and 2.43 along a; 5.28, 3.15 and 2.16 along b; 5.02, 2.81 and 2.44 along c. Over all directions they range from 2.14 to 5.41.", "Debye temperature: 331 K, from a mean speed of 2.98 km/s, which is over the single crystal's directions and weights the slowest waves most.", "Cahill's model gives 0.74 W/(m K) at 300 K for the conductivity that its lattice would have as a glass, which is roughly the least that it could have.", "Slack's formula gives 3.2 W/(m K) at 300 K, for 12 atoms in the primitive cell and a Grüneisen parameter of 1.73, which is only guessed from Poisson's ratio, 0.29. No scattering of phonons was calculated."]}, "run_times": {"this_calculation": ["The learned potential PET-OMat, finite-difference Hessian to precondition DFT's relaxation, 9 runs (12 atoms): 9 to 13 s each on 4 vCPUs (AMD EPYC), summing to 96 s.", "VASP, BEEF-vdW relaxation in a fixed cell for the elastic constants, 9 runs (12 atoms, 9×9×9 k-mesh): from 14 min (3 steps) to 2.8 h (12 steps) on 16 vCPUs, summing to 9.1 h.", "VASP, BEEF-vdW single point for the elastic constants (12 atoms, 9×9×9 k-mesh): 8.5 min on 16 vCPUs (AMD EPYC).", "Together these used 148 vCPU-hours."]}}